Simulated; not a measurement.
{"formula": "NdFe4Al8", "space_group": "I4/mmm", "property": "plasma frequency and Fermi velocity", "method": {"name": "r²SCAN", "program": "Our DFT code and BoltzTraP2 26.3.1", "known_error": "In our tests on 28 metals, its plasma frequencies missed the measured ones by 13% in the median and were mostly too high, most of all in the magnets Fe and FeSn, at 1.7 and 2.6 times the measured."}, "notes": ["BoltzTraP2 interpolated the bands from 714 irreducible k-points. The sums over the Fermi surface are at 300 K, without spin–orbit coupling. The plasma frequency is Drude's, unscreened. All electrons are taken to have one mean free path λ, which isn't calculated. Correlations that make electrons heavier are left out.", "These are the figures of the magnetic order that is given, and can change much with that order.", "The remaining notes are on the crystal's structure and ground state.", "Nd is calculated as trivalent, with its 4f electrons held in the core, so their moment and levels are left out. Its PAW file is pslibrary's, regenerated with an added f projector that was set by agreement with VASP.", "r²SCAN can give a metal moments that are too large, or that the real one lacks, and can choose the wrong order."], "caution": "The crystal's structure or ground state is in some doubt; see the notes after the results.", "values": {"plasma_frequency_eV": 3.79, "rms_fermi_velocity_1e5_m_per_s": 3.91, "resistivity_times_mean_free_path_1e-16_ohm_m2": 15.6, "lowest_plasma_frequency_eV": 3.06, "highest_plasma_frequency_eV": 4.11, "resistivity_times_mean_free_path_along_best_axis_1e-16_ohm_m2": 13.3, "resistivity_times_mean_free_path_along_worst_axis_1e-16_ohm_m2": 23.6, "spin_polarisation_of_current_percent": 22}, "structure": {"cell": {"a": 8.807, "c": 5.01}, "sites": [["Nd", "2a", 0, 0, 0], ["Fe", "8f", 0.25, 0.25, 0.25], ["Al", "8i", 0.3437, 0, 0], ["Al", "8j", 0.2745, 0.5, 0]], "relaxed_in": "r²SCAN", "starting_structure": "a calculated one from the Materials Project"}, "ground_state": {"method": "r²SCAN", "program": "our DFT code", "energy_above_hull_meV_per_atom": 0, "magnetic_order_without_4f_moments": "ferromagnetic", "kind_of_order_is_decided_in_this_method": false}, "notes_on_the_results": {"notes": ["The plasma frequency is 4.11 eV in the ab plane and 3.06 along c, with a root mean square of 3.79.", "The resistivity times λ is 13.3 × 10⁻¹⁶ Ω m² in the ab plane and 23.6 along c, with a harmonic mean of 15.6.", "The mean plasma frequency is 2.96 eV for the majority spin and 2.37 eV for the minority spin, which add in squares. In these sums the two spins have 0.16 and 0.38 states per eV and atom, with root-mean-square velocities of 5.64 and 2.90 × 10⁵ m/s. With one relaxation time, the current's spin polarisation is 22%, in favour of the majority spin.", "The remaining notes are on the crystal's structure and ground state.", "The magnetic order is undecided, since the lowest states are too close to rank with confidence."]}, "run_times": {"this_property": ["Our DFT code, r²SCAN single point with band energies, 8 runs (13 atoms, 500 k-points, spin-polarised): from 13 s (bands at 51 k-points) to 39 s (bands at 320 k-points) on 16 vCPUs (AMD EPYC), summing to 3.5 min.", "BoltzTraP2, band interpolation and Boltzmann transport, 4 runs (13 atoms): from 9 s (13 bands, 265 irreducible k-points) to 15 s (13 bands, 714 irreducible k-points) on 4 vCPUs (Intel Xeon), summing to 48 s.", "Together these used 60 vCPU-minutes."]}}